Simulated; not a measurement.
{"step": "H2O* → OH* + H*", "face": "Al₃Sc(111)", "about": "Part of a network of reactions for the thermal atomic layer deposition of Al3Sc on itself. The slab was cut from the crystal at rev-vdW-DF2's lattice (a = 4.094 Å), and is 7.3 Å thick, with its lowest 50% of atoms held and Al and Sc outermost. In rev-vdW-DF2 it had the lowest surface energy of 9 endings of 5 low-index faces that aren't polar, each in its smallest cell, at chemical potentials midway between those of the film's equilibria with its two neighbouring solids. In rev-vdW-DF2's tests of this slab with Cl, CO and an adatom, a finer k-mesh than the energies' moved an energy of adsorption by up to 0.03 eV (2.3%), a wider cell (where the site was the same) by 0.04 eV (2.8%), and more held layers by 0.11 eV (7.6%), where the percentages are of those energies' mean size.", "method": "Plane-wave PAW DFT in our DFT code. rev-vdW-DF2 made the structures and vibrations, from starts that learned potentials proposed, and r²SCAN+rVV10, optB88-vdW and RPBE are single points on those structures. optB88-vdW is close kin to rev-vdW-DF2, so their agreement shows little, and RPBE has no dispersion, so it binds large fragments too weakly. A star marks what is adsorbed. Each fragment is alone in its cell on a clean face, where a film that grows is crowded and rough. Energies are electronic, with no zero-point energy unless they say so. The slab is Al48Sc16, with its lowest 32 atoms held, in a cell of 1.16 nm² by 22.5 Å, with a dipole correction. Its k-mesh is 2×2 shifted for structures and 3×3 shifted for energies, which are extrapolated from a Gaussian smearing of 0.2 eV. Each energy had a search for lower electronic states. rev-vdW-DF2's also tested for a magnet, and the other methods have spin only where it found one. Wavenumbers are with the slab held still, so by the reduced mass the stretch of a bond to one of its atoms is too low, by up to about half where that atom is much the lighter. Reactants and products are each at their lowest found, and apart, from runs that aren't among those timed here. Free molecules and solids were relaxed in rev-vdW-DF2 too, in cells and meshes of their own, and each method has one cutoff for them and the slab. Atoms count as bonded within 1.22 times the sum of their covalent radii plus 0.1 Å, and hollows of different stacking aren't told apart.", "search": "The learned potential PET-MAD began 18 scans and 40 guesses with the bonds half made, and refined the lowest, which it also tried at 24 other places. Another learned potential climbed from 32 copies of the lowest tops. DFT tried 4 of the lowest paths, and a lower one may exist. Moves between sites and conformers are taken to be faster than the step. One calculator jumped between all these structures, which is the likely cause of any warning on its trajectory's energy.", "known_errors": ["Against 15 barriers of small molecules on Ru, Rh, Ir and NiAl, derived from measurements (three are those of functionals that match molecular beams, one of them RPBE), the mean absolute error was 0.41 eV (46% of the mean size) in rev-vdW-DF2, 0.50 (55%) in r²SCAN+rVV10, 0.35 (39%) in optB88-vdW and 0.16 (18%) in RPBE. On average rev-vdW-DF2 put the 7 from the gas 0.56 eV (77%) too low, the 5 splittings on the surface 0.29 eV (31%) too low and the 3 recombinations 0.28 eV (22%) too high. In rev-vdW-DF2, 29 differences between them of over 0.2 eV (0.87 on average) were 58% off, and 86% had the right sign. So rev-vdW-DF2 missed our pass mark (0.2 eV and 25%, with differences under 50% off and 85% right in sign). RPBE met it. Trends between faces are barely tested. No measured case had a halogen, a precursor or a large ligand, or was on Mo or a silicide.", "A random 162 steps were searched again on PET-MAD alone, about three times as hard and from another seed. In rev-vdW-DF2 its top was over 0.1 eV lower (about 14% of a typical barrier) in 24, and that much higher in 11. Only 10 of the lower ones were converged saddles that lead to the products, and those were at most 0.5 eV lower.", "As a test of the program alone, VASP made r²SCAN+rVV10 single points on the same structures for 1099 steps of smaller fragments without spin. Its barriers differed from our DFT code's by a mean 0.004 eV (0.6% of their mean size), and by at most 0.03."], "outcome": "The top is a saddle that was converged on DFT's forces, with a negative curvature along its mode. DFT relaxations from its two sides gave the structures before and after it. Those could stop at 0.05 eV/Å, so either may be a shelf and no true minimum.", "top_above_the_reactants_eV": {"rev-vdW-DF2": 0.69, "r²SCAN+rVV10": 0.78, "optB88-vdW": 0.67, "RPBE": 0.78, "range": "0.11 eV, 15% of their mean size (0.11 eV without RPBE)"}, "top_above_the_free_molecule_eV": {"rev-vdW-DF2": -0.07, "r²SCAN+rVV10": -0.06, "optB88-vdW": -0.09, "RPBE": 0.36, "range": "0.45 eV, 310% of their mean size (0.03 eV without RPBE)", "signs": "differ, but only by RPBE's"}, "reaction_energy_eV": {"rev-vdW-DF2": -1.19, "r²SCAN+rVV10": -1.28, "optB88-vdW": -1.26, "RPBE": -0.9, "range": "0.38 eV, 33% of their mean size (0.09 eV without RPBE)", "signs": "agree"}, "rates": {"about": "By transition-state theory, at kT/h over the highest in free energy of the top and the two sides, with no tunnelling, diffusion or count of equivalent paths. Where two fragments meet, a constant is per site, and is to be multiplied by both coverages. The adsorbate's atoms vibrate harmonically on a rigid slab, with imaginary modes and those under 50 cm⁻¹ raised to that, which understates the entropy of what is loosely bound.", "°C": [200, 300, 400], "forward": {"rev-vdW-DF2_zero_point_change_to_the_top_eV": -0.19, "rev-vdW-DF2_prefactor_over_the_top_at_300_°C_per_s": "9.5e+11", "log10_rate_constant_per_s": {"rev-vdW-DF2": [6.7, 7.6, 8.3], "r²SCAN+rVV10": [5.6, 6.8, 7.6], "optB88-vdW": [6.8, 7.7, 8.4], "RPBE": [5.7, 6.8, 7.6], "range": [1.2, 0.9, 0.8], "range_without_RPBE": [1.2, 0.9, 0.8]}}, "backward": {"rev-vdW-DF2_zero_point_change_to_the_top_eV": -0.07, "rev-vdW-DF2_prefactor_over_the_top_at_300_°C_per_s": "4.2e+13", "log10_rate_constant_per_s": {"rev-vdW-DF2": [-5.7, -2.2, 0.2], "r²SCAN+rVV10": [-7.6, -3.8, -1.2], "optB88-vdW": [-6.3, -2.7, -0.2], "RPBE": [-3.6, -0.5, 1.7], "range": [4.0, 3.3, 2.9], "range_without_RPBE": [1.9, 1.6, 1.4]}}, "from_the_gas": {"about": "Of an ideal gas that is trapped at every collision, and then either leaves or takes this step, on 15 sites a nm².", "collisions_per_site_and_s_at_10_Pa": [19000.0, 17000.0, 16000.0], "log10_chance_per_collision": {"rev-vdW-DF2": [-0.7, -0.9, -1.0], "r²SCAN+rVV10": [-0.7, -0.9, -1.0], "optB88-vdW": [-0.5, -0.7, -0.9], "RPBE": [-5.1, -4.6, -4.2], "range": [4.6, 3.9, 3.3], "range_without_RPBE": [0.2, 0.2, 0.1]}}}, "in_rev-vdW-DF2": {"apart": {"H2O*": "O to 1 Sc", "H*": "H to 2 Al and 1 Sc", "OH*": "O to 2 Al and 1 Sc"}, "along_the_path": {"before": {"eV_against_the_top_on_the_structures_mesh": -0.7, "parting_O1–H2_Å": 0.98, "bonded": "O to 1 Sc"}, "top": {"eV_against_the_top_on_the_structures_mesh": 0.0, "parting_O1–H2_Å": 1.38, "bonded": "O to 1 Sc; H to 1 Al and 1 Sc"}, "after": {"eV_against_the_top_on_the_structures_mesh": -1.82, "parting_O1–H2_Å": 3.1, "bonded": "O to 2 Al and 1 Sc; H to 2 Al and 1 Sc"}}, "at_the_top": {"bonds_to_the_slab_Å": {"O1–Sc(s)": [2.05], "H2–Al(s)": [1.95], "H2–Sc(s)": [2.05]}, "own_bonds_Å": {"O1–H3": 0.97}, "bader_charge_e": -0.8, "bader_charges_e": {"O1": -1.12, "H2": -0.24, "H3": 0.56}, "work_function_eV": {"clean": 4.43, "with_it": 4.33}, "d_band_centre_of_the_bonded_atoms_when_clean_eV": 1.95, "largest_move_of_a_slab_atom_Å": 0.29, "wavenumbers_cm-1": "1237i 86 220 295 331 431 712 1215 3700", "structure_Å": "O1 0.00 0.00 2.10; H2 -0.66 0.99 1.41; H3 -0.66 -0.33 2.74; Sc(s) 0.18 -0.34 0.09; Al(s) -1.27 2.19 0.00"}}, "notes": ["No barrier was sought between the gas and its adsorbed state."], "run_times": ["a search for a fragment's poses with the learned potential PET-MAD (67 atoms): 95 s on 16 vCPUs (AMD EPYC).", "a search for a step's saddles with the learned potential PET-MAD (67 atoms): 454 s on 16 vCPUs (AMD EPYC).", "rev-vdW-DF2 search for a saddle and its ends in our DFT code, with the learned potential PET-MAD choosing the steps, 2 runs (67 atoms): 399 to 1,563 s each on 16 vCPUs (AMD EPYC, Intel Xeon).", "rev-vdW-DF2 relaxation of a slab in our DFT code (64 atoms): 17 s on 16 vCPUs (AMD EPYC).", "rev-vdW-DF2 single point on a slab in our DFT code, with a search for lower electronic states, 3 runs (64 to 67 atoms): 12 to 119 s each on 16 vCPUs (AMD EPYC).", "r²SCAN+rVV10 single point on a slab in our DFT code, with a search for lower electronic states, 2 runs (64 to 67 atoms): 60 to 69 s each on 16 vCPUs (AMD EPYC).", "optB88-vdW single point on a slab in our DFT code, with a search for lower electronic states, 2 runs (64 to 67 atoms): 29 to 87 s each on 16 vCPUs (AMD EPYC, Intel Xeon).", "RPBE single point on a slab in our DFT code, with a search for lower electronic states, 2 runs (64 to 67 atoms): 25 to 28 s each on 16 vCPUs (AMD EPYC, Intel Xeon).", "searches for saddles and their ends with a learned potential, and not DFT (67 atoms): 10 s on one shared H100.", "rev-vdW-DF2 force constants of an adsorbate by finite differences in our DFT code (67 atoms): 493 s on 16 vCPUs (Intel Xeon)."]}